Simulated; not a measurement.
{"formula": "Mg2FeRuO6", "space_group": "R3", "property": "dielectric response", "method": {"name": "r²SCAN+U (U = 2.5 eV on Fe) finite displacements for the vibrations and the Born charges, by forces and Berry phases, and HSE06 perturbation theory for the electronic permittivity, at 0 K, in its magnetic order", "program": "dft", "known_error": "In our tests of this method on magnetic insulators in which HSE06 gave a value, most of them with a U, the electronic permittivity was typically 5% from the measured one (12 crystals, whose mean errors reached 10%), and the static one typically 7% (15, many measured at room temperature, whose mean errors reached 21%), but no tested crystal had a moment on a 4d or 5d metal."}, "notes": ["Perturbation theory here doesn't take r²SCAN with spin, so the electronic permittivity is HSE06's, on the same structure.", "The indices and the reflectance, at normal incidence, hold well below the gap and above the vibrations, and the polarisability is by Clausius and Mossotti's relation. A single permittivity is a mean over directions, and the single index and the reflectance follow from the mean electronic permittivity. The principal indices are listed lowest first, and the birefringence is their spread.", "Tensors have x along a and y in the plane of a and b, and a Born tensor is that of the atom at its site's listed position, with a row for each direction of the field. An element's sites are numbered in the structure's order.", "The listed frequencies are harmonic, at Γ and transverse, with each degenerate set given once. Stability away from Γ wasn't calculated.", "The static permittivity is for a cell that keeps its shape, so it leaves out any part from a piezoelectric strain.", "The remaining notes are on the crystal's structure and ground state.", "r²SCAN+U can choose the wrong magnetic order, or give one to a crystal that really has none."], "caution": "Some of these results are doubtful; see the notes after them.", "values": {"static_permittivity": 19.7, "electronic_permittivity": 5.92, "ionic_permittivity": 13.8, "refractive_index": 2.43, "principal_refractive_indices": [2.432, 2.432, 2.433], "birefringence": 0.001, "reflectance_below_the_gap": 0.174, "electronic_polarisability_Å3_per_formula_unit": 15.2, "static_permittivity_tensor": [[19.3, 0, 0], [0, 19.3, 0], [0, 0, 20.6]], "electronic_permittivity_tensor": [[5.92, 0, 0], [0, 5.92, 0], [0, 0, 5.92]], "born_charges_e": [{"site": "Mg1", "mean": 2.07, "tensor": [[2.42, -0.23, 0], [0.23, 2.42, 0], [0, 0, 1.37]]}, {"site": "Mg2", "mean": 2.19, "tensor": [[2.01, 0.57, 0], [-0.57, 2.01, 0], [0, 0, 2.56]]}, {"site": "Fe", "mean": 4.65, "tensor": [[4.61, -1.29, 0], [1.29, 4.61, 0], [0, 0, 4.73]]}, {"site": "Ru", "mean": 5.88, "tensor": [[5.99, 1.03, 0], [-1.03, 5.99, 0], [0, 0, 5.65]]}, {"site": "O1", "mean": -2.44, "tensor": [[-1.66, 0.31, 0.25], [0.48, -3.37, -1.28], [0.46, -1.32, -2.3]]}, {"site": "O2", "mean": -2.49, "tensor": [[-3.09, 0.51, -1.18], [0.39, -1.9, 0.5], [-1.22, 0.74, -2.47]]}], "infrared_active_frequencies_cm-1": [213, 237, 268, 285, 294, 309, 328, 374, 391, 422, 437, 456, 480, 526, 562, 569, 609, 715], "permittivity_that_each_adds": [0.58, 3.12, 1.47, 0.4, 0.61, 1.62, 0.3, 0.39, 0.01, 0.02, 1.66, 0.26, 1.7, 0.06, 0.85, 0.36, 0.41, 0.0], "other_optical_frequencies_cm-1": [], "highest_polar_longitudinal_frequency_cm-1": 755}, "structure": {"cell": {"a": 5.091, "c": 13.684}, "sites": [["Mg", "3a", 0, 0, 0], ["Mg", "3a", 0, 0, 0.4977], ["Fe", "3a", 0, 0, 0.2115], ["Ru", "3a", 0, 0, 0.7031], ["O", "9b", 0.0395, 0.3448, 0.772], ["O", "9b", 0.0416, 0.6826, 0.2743]], "relaxed_in": "r²SCAN+U (U = 2.5 eV on Fe)", "starting_structure": "a calculated one from the Alexandria database"}, "ground_state": {"method": "r²SCAN+U", "program": "dft", "energy_above_hull_meV_per_atom": 6, "magnetic_order": "ferrimagnetic"}, "notes_on_the_results": {"notes": ["Of the 13.8 that the ions add to the mean permittivity, 3.12 comes from the vibration at 237 cm⁻¹ (kinetic energy 61% Fe, 22% O and 13% Ru), 1.70 from that at 480 cm⁻¹ (86% O) and 1.66 from that at 437 cm⁻¹ (66% O and 30% Mg). The lowest vibration that adds 0.1 or more is at 213 cm⁻¹ (49% Fe, 28% Mg and 16% Ru), and adds 0.58. The polar vibrations' mean frequency, weighted by what each adds and taken over inverse squares, is 308 cm⁻¹.", "The lowest optical vibration's kinetic energy is 49% Fe, 28% Mg and 16% Ru, and the highest one's 99% O.", "Where the gap without exact exchange is narrow or closed, as it is here, HSE06's electronic permittivity can be far off.", "For comparison, the crystal was relaxed again and calculated wholly in PBEsol, with a U of 3.5 eV on Fe and 3.5 eV on Ru. Its volume there is 0.3% smaller. Its gap on the k-mesh is then 1.22 eV. That gives a mean electronic permittivity of 8.30 and a static one of 22.6, with the lowest vibration at 206 cm⁻¹. That relaxation, and any run in PBEsol with phonons or Berry phases, count in this record's times, but not in its values.", "The remaining notes are on the crystal's structure and ground state.", "The crystal has moments on Ru, which has no U, and in our tests on such compounds the gap in r²SCAN+U was typically a third of HSE06's.", "The ground state leaves out spin–orbit coupling, which is strong on Ru, and can change or remove the moments, and with them the order and any gap."]}, "run_times": {"this_property": ["r²SCAN+U finite-difference Γ-point phonons with their ground state (10 atoms, 162 k-points, spin-polarised): 1.7 min on 16 vCPUs (AMD EPYC).", "r²SCAN+U single point with Berry-phase polarisation (10 atoms, 6×6×6 k-mesh, spin-polarised): 19 s on 4 vCPUs (AMD EPYC).", "r²SCAN+U single point with Berry-phase polarisation, 20 runs (10 atoms, 6×6×6 k-mesh, spin-polarised): 11 to 17 s each on 16 vCPUs (AMD EPYC), summing to 4.6 min.", "HSE06 single point (10 atoms, 50 k-points, spin-polarised): 19 s on 16 vCPUs (AMD EPYC).", "HSE06 DFPT permittivity and Born charges with their ground state (10 atoms, 50 k-points, further k-points of its own for the field's response, spin-polarised): 2.3 min on 16 vCPUs (AMD EPYC).", "PBEsol+U single point, 2 runs (10 atoms, spin-polarised): 11 s (98 k-points) and 23 s (432 k-points) on 4 vCPUs (AMD EPYC).", "PBEsol+U relaxation (10 atoms, 98 k-points, spin-polarised, 6 steps): 16 s on 4 vCPUs (AMD EPYC).", "PBEsol+U single point with band energies (10 atoms, 432 k-points, bands at 93 k-points, spin-polarised): 9 s on 16 vCPUs (AMD EPYC).", "PBEsol+U single point with band energies, 2 runs (10 atoms, 432 k-points, spin-polarised): 20 s (bands at 7 k-points) and 21 s (bands at 21 k-points) on 4 vCPUs (AMD EPYC).", "PBEsol+U DFPT Γ-point phonons, permittivity and Born charges with their ground state (10 atoms, 6×6×6 k-mesh, further k-points of its own for the field's response, spin-polarised): 35 s on 16 vCPUs (AMD EPYC).", "Together these used 2.7 vCPU-hours."]}}